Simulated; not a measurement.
{"formula": "Hf3Co2Pd", "space_group": "P4/mmm", "property": "relaxed structure and formation energy", "method": {"name": "r²SCAN", "program": "dft", "known_error": "On magnetic metals in our tests, it missed measured formation enthalpies by 0.08 eV per atom and volumes by 2% on average. Its competing phases and elements may have used any of our builds. Put on one zero, their energies agreed within 0.13 meV per atom in nine of ten, but about one magnetic run in fifty ended in another state."}, "notes": ["A learned potential took the relaxation's first steps, and DFT finished it. No distortion of lower symmetry was looked for, except any that an order of spins or orbitals brings, so the crystal may be unstable against one.", "The values with spin–orbit coupling rest on a further run, with no atom moved and the spins started along c. All the others leave it out.", "The hull is built from a list of measured and predicted phases of these elements, in the same method. Most of those were relaxed by a learned potential and then loosely by DFT, which in a few left the potential's cell as it was.", "In our tests the cohesive energies of 22 transition metals missed by 0.4 eV per atom on average, and a compound carries its elements' errors in proportion.", "The states at the Fermi level are averaged over about 0.1 eV.", "A label such as Hf1 counts that element's sites, in the structure's order.", "Our list of phases has no other structure of this formula, so none was compared.", "r²SCAN puts the magnetic metals Cr, Fe and Co too low in energy beside many of their compounds, so one that has been made can seem unstable, most of all where that element is among its competing phases. In our tests, the formation energies of CoSb, Co₂P, Zr₂Co, HfCo₂, FeGe, FeSi and Cr₃Si lay about 0.1 to 0.2 eV per atom above measured ones, but those of Pt's alloys with Cr or Fe (CrPt₃, FePt, FePt₃ and Fe₃Pt) lay about as far below.", "r²SCAN can give a metal moments that are too large, or that the real one lacks, and can choose the wrong order."], "structure": {"cell": {"a": 3.175, "c": 9.912}, "sites": [["Hf", "1a", 0, 0, 0], ["Hf", "2g", 0, 0, 0.32], ["Co", "2h", 0.5, 0.5, 0.1598], ["Pd", "1d", 0.5, 0.5, 0.5]], "relaxed_in": "r²SCAN", "before_relaxation": {"source": "a calculated one from the Alexandria database", "space_group": "P4/mmm", "cell": {"a": 3.14, "c": 10.03}, "sites": [["Hf", "1a", 0, 0, 0], ["Hf", "2g", 0, 0, 0.3146], ["Co", "2h", 0.5, 0.5, 0.1566], ["Pd", "1d", 0.5, 0.5, 0.5]]}}, "values": {"formation_energy_eV_per_atom": -0.467, "energy_above_hull_meV_per_atom": 36, "cohesive_energy_eV_per_atom": 5.91, "band_gap_eV": 0.0, "states_at_fermi_level_per_eV_per_atom": 0.61, "unenhanced_sommerfeld_coefficient_mJ_per_K2_per_mol_of_atoms": 1.45, "density_g_per_cm3": 12.63, "volume_Å3_per_atom": 16.65, "magnetic_order": "antiferromagnetic", "kind_of_order_is_decided_in_this_method": true, "net_moment_μB_per_formula_unit": 0.0, "formation_energy_with_spin_orbit_eV_per_atom": -0.474, "band_gap_with_spin_orbit_eV": 0.0, "states_at_fermi_level_with_spin_orbit_per_eV_per_atom": 0.56, "dimensions_of_bonding": 3, "is_polar": false, "nearest_neighbours_Å": {"Hf–Co": 2.75, "Hf–Pd": 2.87}, "neighbours": {"Hf1": "8 Co at 2.75 Å and 6 Hf at 3.17 Å", "Hf2": "4 Co at 2.75 Å, 4 Pd at 2.87 Å and 6 Hf (5 at 3.17 and 1 at 3.57 Å)", "Co": "8 Hf at 2.75 Å and 5 Co at 3.17 Å", "Pd": "8 Hf at 2.87 Å and 4 Pd at 3.17 Å"}, "shortest_distances_of_other_pairs_Å": {"Co–Pd": 3.37}, "lowest_mixture_of_other_formulas": [{"formula": "HfCo", "space_group": "Pm-3m", "share_of_atoms": 0.667, "formation_energy_eV_per_atom": -0.412, "structure_is_from": "the Materials Project"}, {"formula": "HfPd", "space_group": "Cmcm", "share_of_atoms": 0.333, "formation_energy_eV_per_atom": -0.684, "structure_is_from": "the Materials Project"}], "energy_above_that_mixture_meV_per_atom": 36}, "notes_on_the_results": {"notes": ["The formation energy is relative to hcp Hf, ferromagnetic fcc Co (lower in r²SCAN than its usual form) and fcc Pd (ferromagnetic in r²SCAN, unlike the real metal; the moments lower that metal by about 10 meV per Pd atom)."]}, "run_times": {"relaxation_and_ground_state": ["The learned potential PET-OMat, first guess at the structure, which DFT may not use (6 atoms): 7 s on 4 vCPUs (AMD EPYC).", "r²SCAN single point, 18 runs: from 9 s (6 atoms, 100 k-points, spin-polarised) to 1.9 min (6 atoms, 968 k-points, spin-polarised) on 4 vCPUs, summing to 8.9 min.", "r²SCAN single point (12 atoms, 484 k-points, spin-polarised): 32 s on 16 vCPUs (AMD EPYC).", "r²SCAN relaxation, 5 runs (spin-polarised): from 9 s (6 atoms, 392 k-points, 6 steps) to 45 s (12 atoms, 484 k-points, 4 steps) on 16 vCPUs (AMD EPYC), summing to 1.8 min.", "r²SCAN single point with band energies (12 atoms, 484 k-points, bands at 126 k-points, spin-polarised): 45 s on 16 vCPUs (AMD EPYC).", "r²SCAN single point with density of states (12 atoms, 98 k-points, 784-point k-mesh for the density of states, spin-polarised): 20 s on 16 vCPUs (AMD EPYC).", "r²SCAN+SOC single point with density of states (12 atoms, 98 k-points, 784-point k-mesh for the density of states): 70 s on 16 vCPUs (AMD EPYC).", "Together these used 1.8 vCPU-hours."]}}